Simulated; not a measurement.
{"material": "AlN with Mg on 16.7% of the cation sites and Ti on 16.7% of the cation sites, stress-free", "wanted": "its permittivity, stiffness and piezoelectric constants", "series": ["AlN with n Mg on cation sites and n Ti on cation sites, in a cell of 48 formula units, stress-free: the number n changes", "AlN with 8 X on cation sites and 8 Ti on cation sites, in a cell of 48 formula units, stress-free: the element X changes", "AlN with 8 Mg on cation sites and 8 X on cation sites, in a cell of 48 formula units, stress-free: the element X changes"], "method": "Plane-wave PAW DFT in our DFT code, at 0 K, in a neutral periodic cell of 48 formula units, Al32Mg8Ti8N48, with a smooth cutoff centred at 570 eV (510 in HSE06). Structures were searched with the learned potential PET-MAD, and relaxed on the forces of r²SCAN+rVV10. The cations are in one fixed quasi-random arrangement. The cell's a and c are relaxed, and it keeps its hexagonal shape. Values in r²SCAN, PBEsol, LDA and HSE06 are each relaxed again in that functional, on its own lattice. Gaps are between the last filled and the first empty level on four k-points that include Γ, after a search for lower electronic states. Optical permittivities and Born charges are by perturbation theory, on k-points that our DFT code refines. The ions' harmonic response, the stiffness and the Berry phases are by finite differences on the k-point (¼, ¼, ¼), and in HSE06 on those four points.", "definitions": "Permittivities are relative and at fixed strain, stiffnesses are at fixed field, and piezoelectric constants are the proper ones. All are those of one domain, with no part from moving walls, hopping defects or a change of phase. Axis 3 is c, from a cation to the anion that it bonds along c, and the tensors are averaged about it. d33f = e33/C33 and e31f = e31 − e33·C13/C33 are a clamped film's, kt² = e33²/(e33² + ε₀·ε33·C33), and the sound speed is the longitudinal one at open circuit. The effective polar frequency is that at which one vibration with all the Born charges' strength would give the ions' part of the permittivity. The shifts are means along axis 3, for a field or a strain along it, and linearity is tested only there. Coordinations are Hoppe's effective ones.", "known_errors": ["Mean errors of r²SCAN+rVV10 against measurements at room temperature, with marks that were set beforehand: undoped wurtzites' stiffness, 5% on 15 values (mark 10%); undoped wurtzites' piezoelectric constants, 17% on 6 values (mark 20%); undoped wurtzites' static permittivity, 8% on 5 values (mark 15%); AlScN's stiffness, 5% on 14 values (mark 10%) and 8% on 6 changes with doping (mark 50%); AlScN's piezoelectric constants e, 10% on 11 values (mark 20%) and 22% on 2 changes with doping (mark 50%); AlScN's piezoelectric constants d, 13% on 7 values (mark 30%); d33 in wurtzite alloys other than AlScN, 57% on 4 values (mark 30%), which misses; their gain in d33, 37% on 6 changes with doping (mark 50%); AlN alloys' coupling, 36% on 7 values (mark 30%) and 65% on 2 changes with doping (mark 50%), which misses; AlN alloys' sound speed, 6% on 5 values (mark 7%) and 20% on 3 changes with doping (mark 50%); AlN alloys' static permittivity, 19% on 8 values (mark 20%); wurtzites' optical permittivity, 12% on 11 values (mark 10%) and 37% on 5 changes with doping (mark 50%), which misses.", "For AlN and its alloys alone, the sizes were off by these amounts: static permittivity −35 to +15% (9 values); constants e −13 to +24% (14 values); constants d −22 to +28% (9 values); coupling −4 to +94% (7 values); stiffness −16 to +14% (19 values); optical permittivity −6 to −3% (3 values).", "Most alloys' measured values are films' or resonators', and laboratories differ by up to about half, so that error may not all be the method's. Strained films, GaN's piezoelectric constants and hosts other than AlN, GaN and ZnO weren't checked against measurements.", "Against denser k-meshes, in three alloys, the semilocal permittivities, stiffnesses and e33 moved by 0.2% at most, and the shears' e by under 2%.", "In 8 polar cells VASP, along our DFT code's patterns of shifts, differed on average by 12.6% in the ions' part of ε33, 1.2% in e33 and 0.3% in C33.", "In 12 nitride alloys, the standard deviation between two or three quasi-random arrangements was 0 to 8% in e33, 1 to 12% in d33f and 0 to 5% in ε33."], "phases": {"wurtzite": {"static_permittivity_33": {"r²SCAN+rVV10": 11.67, "r²SCAN": 11.68, "PBEsol": 12.6, "LDA": 12.36, "HSE06": 11.55}, "static_permittivity_11": {"r²SCAN+rVV10": 9.32, "r²SCAN": 9.35, "PBEsol": 9.97, "LDA": 9.75, "HSE06": 9.21}, "optical_permittivity_33": {"r²SCAN+rVV10": 5.26, "r²SCAN": 5.23, "PBEsol": 5.8, "LDA": 5.73, "HSE06": 4.97}, "optical_permittivity_11": {"r²SCAN+rVV10": 4.95, "r²SCAN": 4.93, "PBEsol": 5.41, "LDA": 5.35, "HSE06": 4.72}, "e33_C_per_m2": {"r²SCAN+rVV10": 1.9, "r²SCAN": 1.82, "PBEsol": 1.98, "LDA": 2.11, "HSE06": 1.86}, "e31_C_per_m2": {"r²SCAN+rVV10": -0.59, "r²SCAN": -0.56, "PBEsol": -0.63, "LDA": -0.66, "HSE06": -0.57}, "e15_C_per_m2": {"r²SCAN+rVV10": -0.23, "r²SCAN": -0.21, "PBEsol": -0.25, "LDA": -0.27, "HSE06": -0.22}, "d33_pm_per_V": {"r²SCAN+rVV10": 11.2, "r²SCAN": 10.4, "PBEsol": 13.5, "LDA": 14.3, "HSE06": 10.8}, "d31_pm_per_V": {"r²SCAN+rVV10": -4.1, "r²SCAN": -3.8, "PBEsol": -5.0, "LDA": -5.3, "HSE06": -4.0}, "d15_pm_per_V": {"r²SCAN+rVV10": -2.2, "r²SCAN": -2.1, "PBEsol": -2.7, "LDA": -2.8, "HSE06": -2.1}, "d33f_pm_per_V": {"r²SCAN+rVV10": 7.33, "r²SCAN": 6.98, "PBEsol": 8.43, "LDA": 8.74, "HSE06": 7.16}, "e31f_C_per_m2": {"r²SCAN+rVV10": -1.48, "r²SCAN": -1.39, "PBEsol": -1.63, "LDA": -1.77, "HSE06": -1.43}, "thickness_coupling_kt2_percent": {"r²SCAN+rVV10": 11.9, "r²SCAN": 10.9, "PBEsol": 13.0, "LDA": 14.4, "HSE06": 11.5}, "C33_GPa": {"r²SCAN+rVV10": 259, "r²SCAN": 261, "PBEsol": 235, "LDA": 241, "HSE06": 260}, "C11_GPa": {"r²SCAN+rVV10": 332, "r²SCAN": 331, "PBEsol": 309, "LDA": 325, "HSE06": 333}, "C12_GPa": {"r²SCAN+rVV10": 140, "r²SCAN": 137, "PBEsol": 136, "LDA": 145, "HSE06": 140}, "C13_GPa": {"r²SCAN+rVV10": 121, "r²SCAN": 118, "PBEsol": 119, "LDA": 127, "HSE06": 121}, "C44_GPa": {"r²SCAN+rVV10": 102, "r²SCAN": 103, "PBEsol": 93, "LDA": 97, "HSE06": 104}, "sound_speed_along_c_km_per_s": {"r²SCAN+rVV10": 9.4, "r²SCAN": 9.4, "PBEsol": 9.04, "LDA": 9.12, "HSE06": 9.39}, "gap_eV": {"r²SCAN+rVV10": 1.82, "r²SCAN": 1.82, "PBEsol": 1.56, "LDA": 1.54, "HSE06": 2.84}, "lattice_constants_A": {"r²SCAN+rVV10": [3.186, 5.005], "r²SCAN": [3.189, 5.016], "PBEsol": [3.193, 5.006], "LDA": [3.168, 4.959], "HSE06": [3.186, 5.003]}, "what_explains_them_in_r²SCAN+rVV10": {"c_over_a": 1.571, "mean_u": 0.3866, "least_and_most_buckling_of_a_column_A": [0.42, 0.65], "volume_per_cation_site_A3": 21.99, "density_g_per_cm3": 3.324, "by_element": {"Al": {"coordination": 3.9, "bond_A": 1.894, "bader_charge_e": 2.5, "born_charge_11_33_e": [2.64, 2.78], "shift_against_N_pm_per_MV_per_cm": 0.25, "shift_against_N_pm_per_percent_of_strain": 0.97}, "Mg": {"coordination": 3.9, "bond_A": 2.049, "bader_charge_e": 1.7, "born_charge_11_33_e": [1.87, 2.07], "shift_against_N_pm_per_MV_per_cm": 0.31, "shift_against_N_pm_per_percent_of_strain": 1.5}, "Ti": {"coordination": 3.9, "bond_A": 1.919, "bader_charge_e": 2.04, "born_charge_11_33_e": [3.43, 3.72], "shift_against_N_pm_per_MV_per_cm": 0.31, "shift_against_N_pm_per_percent_of_strain": 1.77}, "N": {"coordination": 3.8, "bond_A": 1.915, "bader_charge_e": -2.29, "born_charge_11_33_e": [-2.64, -2.82]}}, "largest_shear_stress_that_the_held_shape_leaves_GPa": 0.4, "effective_polar_frequency_11_33_per_cm": [627, 549], "ions'_part_of_the_permittivity_33": {"linear": 6.41, "between fields of ±1 MV/cm": 6.39}, "with_the_ions_clamped": {"e33_C_per_m2": -0.55, "C33_GPa": 399}, "ions'_part_of_e33_C_per_m2": {"linear": 2.45, "between strains of ±0.5%": 2.45}}}}, "changes": {"from": "AlN, stress-free", "the wurtzite phase's static permittivity along c": {"r²SCAN+rVV10": 2.52, "r²SCAN": 2.51, "PBEsol": 2.81, "LDA": 2.83, "HSE06": 2.4, "methods_agree_on_the_sign": "yes"}, "the wurtzite phase's e33, in C/m²": {"r²SCAN+rVV10": 0.39, "r²SCAN": 0.36, "PBEsol": 0.39, "LDA": 0.47, "HSE06": 0.33, "methods_agree_on_the_sign": "yes"}, "the wurtzite phase's d33 with its plane clamped, in pm/V": {"r²SCAN+rVV10": 3.41, "r²SCAN": 3.17, "PBEsol": 3.95, "LDA": 4.31, "HSE06": 3.14, "methods_agree_on_the_sign": "yes"}, "the wurtzite phase's thickness coupling kt², in %": {"r²SCAN+rVV10": 5.1, "r²SCAN": 4.5, "PBEsol": 5.4, "LDA": 6.5, "HSE06": 4.4, "methods_agree_on_the_sign": "yes"}, "the wurtzite phase's C33, in GPa": {"r²SCAN+rVV10": -125, "r²SCAN": -123, "PBEsol": -119, "LDA": -130, "HSE06": -121, "methods_agree_on_the_sign": "yes"}}, "r²SCAN+rVV10_structure_of_the_wurtzite_phase": {"cell_A": [[9.557, 0.0, 0.0], [0.0, 11.035, 0.0], [0.0, 0.0, 10.011]], "fractional_positions": {"Al": "0.9956 0.0026 0.9995; 0.1666 0.2453 0.0033; 0.0036 0.1624 0.2514; 0.9953 0.0030 0.5038; 0.1649 0.2491 0.5044; 0.9997 0.1678 0.7503; 0.1634 0.4126 0.7463; 0.9937 0.6698 0.2559; 0.1641 0.9243 0.2515; 0.9979 0.4982 0.5088; 0.9935 0.6674 0.7446; 0.1645 0.9213 0.7485; 0.3300 0.1646 0.2540; 0.5020 0.4104 0.2535; 0.5023 0.2463 0.5046; 0.3348 0.4987 0.0038; 0.5045 0.7500 0.9934; 0.5036 0.9246 0.2558; 0.5091 0.7558 0.5042; 0.5018 0.9136 0.7510; 0.8347 0.2453 0.9963; 0.6661 0.1619 0.2540; 0.6680 0.9995 0.5025; 0.8335 0.2447 0.5034; 0.6670 0.1654 0.7464; 0.8312 0.4141 0.7472; 0.6631 0.4988 0.9956; 0.8317 0.9229 0.2550; 0.6698 0.4995 0.5054; 0.8313 0.7552 0.5046; 0.6693 0.6669 0.7514; 0.8349 0.9213 0.7525", "Mg": "0.1668 0.4106 0.2492; 0.3387 0.9977 0.9961; 0.3373 0.0015 0.4991; 0.3345 0.1629 0.7439; 0.5036 0.4148 0.7454; 0.3362 0.6721 0.7497; 0.6677 0.9986 0.9963; 0.8276 0.7568 0.9940", "Ti": "0.9992 0.4986 0.9922; 0.1626 0.7534 0.9984; 0.1622 0.7537 0.4997; 0.4999 0.2508 0.9973; 0.3362 0.6689 0.2397; 0.3312 0.4963 0.4998; 0.8347 0.4121 0.2482; 0.6702 0.6678 0.2478", "N": "0.9979 0.9998 0.1923; 0.1641 0.2379 0.1896; 0.9986 0.1667 0.4409; 0.1599 0.4190 0.4524; 0.0003 0.0043 0.6908; 0.1532 0.2545 0.6905; 0.0011 0.1691 0.9422; 0.1694 0.4158 0.9453; 0.9903 0.5089 0.1866; 0.1582 0.7522 0.1977; 0.9935 0.6625 0.4453; 0.1492 0.9121 0.4392; 0.9970 0.5002 0.6987; 0.1511 0.7551 0.6871; 0.0055 0.6606 0.9352; 0.1544 0.9122 0.9411; 0.3333 0.9976 0.2095; 0.5021 0.2481 0.1969; 0.3321 0.1828 0.4410; 0.5078 0.4167 0.4429; 0.3326 0.9834 0.7012; 0.5127 0.2442 0.6860; 0.3340 0.1782 0.9513; 0.4972 0.4207 0.9549; 0.3459 0.5031 0.1968; 0.5044 0.7542 0.1921; 0.3388 0.6711 0.4372; 0.5152 0.9106 0.4400; 0.3204 0.4970 0.6829; 0.5151 0.7500 0.6868; 0.3314 0.6658 0.9650; 0.5037 0.9024 0.9360; 0.6685 0.0015 0.2029; 0.8345 0.2468 0.1907; 0.6699 0.1668 0.4418; 0.8354 0.4146 0.4411; 0.6699 0.0003 0.6919; 0.8348 0.2504 0.6921; 0.6696 0.1780 0.9370; 0.8300 0.4139 0.9434; 0.6669 0.4950 0.1923; 0.8332 0.7538 0.2055; 0.6706 0.6640 0.4393; 0.8350 0.9175 0.4456; 0.6817 0.5065 0.6889; 0.8333 0.7524 0.6937; 0.6580 0.6569 0.9424; 0.8455 0.9248 0.9346"}}, "run_times": ["one phase's search with PET-MAD, and its r²SCAN+rVV10 relaxations in our DFT code, 2 runs (96 atoms): 108 to 246 s each on 8 vCPUs (AMD EPYC).", "r²SCAN+rVV10 relaxations and responses to fields and strains, for 1 phase, in our DFT code (96 atoms): 66 s on one H200.", "the phases relaxed again in r²SCAN, in our DFT code, with steps from PET-MAD (96 atoms): 43 s on 8 vCPUs (AMD EPYC).", "r²SCAN relaxations and responses to fields and strains, for 1 phase, in our DFT code (96 atoms): 51 s on one H200.", "the phases relaxed again in PBEsol, in our DFT code, with steps from PET-MAD (96 atoms): 37 s on 8 vCPUs (AMD EPYC).", "PBEsol relaxations and responses to fields and strains, for 1 phase, in our DFT code (96 atoms): 37 s on one H200.", "the phases relaxed again in LDA, in our DFT code, with steps from PET-MAD (96 atoms): 43 s on 8 vCPUs (AMD EPYC).", "LDA relaxations and responses to fields and strains, for 1 phase, in our DFT code (96 atoms): 30 s on one H200.", "HSE06 relaxations and responses to fields and strains, for 1 phase, in our DFT code (96 atoms): 127 s on one H200."]}